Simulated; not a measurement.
{"formula": "Sn3TeSe6", "space_group": "P2_1/m", "property": "Bader charges", "method": {"name": "r²SCAN+rVV10, with Bader's analysis of the density", "program": "our DFT code", "known_error": "In our tests on over 100 crystals, our DFT code's and VASP's mean charges of an element differed by 0.01 e in the median, and by about 0.3 e at most, in perchlorates, where our DFT code's match a calculation with all the electrons."}, "notes": ["Sites are numbered by element in the order of the structure's list, and are given only where an element's atoms differ by 0.05 e or more.", "A Bader charge is not an oxidation state: in a salt it's usually smaller, and in an alloy it also counts how the atoms share the space.", "Our own script averages the atoms' charges, and gives any maximum of the density on a bond between two like atoms of a non-metal or metalloid to those atoms.", "Electrons between the atoms, as in an electride, count as an atom's unless the density has a maximum there.", "The values leave out spin–orbit coupling."], "caution": "The crystal's structure or ground state is in some doubt; see the notes after the results.", "values": {"mean_charges_e": {"Sn": 1.07, "Te": 0.78, "Se": -0.66}, "charges_of_unlike_sites_e": {"Sn1": 0.91, "Sn2": 0.93, "Sn3": 1.36, "Se1": -0.5, "Se2": -0.76, "Se3": -0.72, "Se4": -0.71, "Se5": -0.77, "Se6": -0.53}, "mean_basin_volumes_Å3": {"Sn": 22.4, "Te": 25.6, "Se": 31.1}}, "structure": {"cell": {"a": 12.593, "b": 3.944, "c": 12.322, "beta": 112.65}, "sites": [["Sn", "2e", 0.0781, 0.25, 0.2489], ["Sn", "2e", 0.3776, 0.25, 0.0553], ["Sn", "2e", 0.637, 0.25, 0.5864], ["Te", "2e", 0.7684, 0.25, 0.258], ["Se", "2e", 0.0699, 0.25, 0.656], ["Se", "2e", 0.2452, 0.25, 0.4734], ["Se", "2e", 0.4168, 0.25, 0.851], ["Se", "2e", 0.487, 0.25, 0.3611], ["Se", "2e", 0.7945, 0.25, 0.8081], ["Se", "2e", 0.7941, 0.25, 0.0593]], "relaxed_in": "r²SCAN+rVV10", "starting_structure": "a calculated one from the Alexandria database"}, "ground_state": {"method": "r²SCAN+rVV10", "program": "our DFT code", "energy_above_hull_meV_per_atom": 119, "magnetic_order": "none"}, "notes_on_the_results": {"notes": ["The remaining notes are on the crystal's structure and ground state.", "The ground state's bands, in r²SCAN+rVV10, touch or overlap only slightly, and that functional can close a real gap."]}, "run_times": {"this_property": ["Our DFT code, r²SCAN+rVV10 single point with Bader charges (20 atoms, 72 k-points): 36 s on 16 vCPUs (Intel Xeon)."]}}